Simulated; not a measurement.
{"material": "amorphous Ta₀.₆Ti₀.₄O₂.₃ on Si", "family": "amorphous insulators on silicon, germanium and other cubic channels", "design": {"channel": "Si", "host": "Ta", "guest": "Ti", "share": 0.4, "nitrogen": 0}, "what": "one cell of amorphous Ta₀.₆Ti₀.₄O₂.₃", "formula": "Ta18Ti12O69", "method": "Quenched from the melt with the learned potential PET-MAD, which also gave the vibrations, and relaxed with its cell in r²SCAN (our DFT code). The gap with vibrations is from one snapshot, so its difference from the gap at rest is noisy. A gap is at Γ. It passes over one filled level for every 20 anions, and up to as many empty ones that are spread over fewer than ten atoms. The optical permittivity is from r²SCAN in VASP.", "check_against_measurements": {"summary": "This method failed its check, against internal photoemission from one group on 12 channels and photoemission from seven groups on silicon. Between channels, a change in the insulator's conduction edge over the channel's valence edge was 0.68 eV off (root mean square), where 0.5 was allowed and predicting no change gives 0.70. A change of insulator was 0.69 eV off for electrons, against 0.64, and 0.87 for holes, against 0.92. Without silica, both were about twice as far off as predicting no change. Against internal photoemission, the conduction edges of insulators other than silica lay 0.5 eV too low on silicon, on average, and 0.5 eV too high on germanium. Barriers for holes were 0.7 eV too high on average, and Al₂O₃'s and HfO₂'s on silicon 0.9 to 2.3 eV too high. Nine of the alloy channels weren't compared, SiGe among them. The channel's gap, which the barrier for electrons subtracts, is unchecked, as are the density, the permittivity and the bonds.", "properties": {}}, "caveats": ["By our own rule, a cell is partly crystallised if its cations' strongest Bragg peak is over half a perfect crystal's. Glassy ones have 0.15 to 0.4 of it, and some lie between.", "The hybrid's gaps of these glasses can miss those of real films by about 2 eV either way. Silica's is 9.9 eV against a measured 8.9 (Afanas'ev and Stesmans, 2000)."], "quench_ps": 14.1, "partly_crystallised": false, "density_g_cm3": 5.153, "optical_permittivity_zz": 3.671, "gap_ev": {"r2scan": 3.791, "hse06": 4.83, "dielectric_dependent_pbe0": 5.814, "dielectric_dependent_pbe0_with_vibrations": 5.718}, "cations": {"Ta": {"anions_around": 5.389, "median_bond_angstrom": 1.925}, "Ti": {"anions_around": 4.75, "median_bond_angstrom": 1.856}}, "largest_force_left_ev_angstrom": 0.068, "structure_from_learned_potential": {"lattice_angstrom": [[11.598, 0.0, 0.0], [0.0, 11.598, 0.0], [0.0, 0.0, 11.598]], "sites_fractional": [["O", 0.213, 0.0612, 0.2733], ["Ta", 0.9248, 0.2142, 0.4268], ["Ta", 0.2765, 0.7388, 0.4567], ["Ta", 0.7842, 0.2491, 0.7069], ["O", 0.8525, 0.5341, 0.1168], ["O", 0.4502, 0.7477, 0.7911], ["O", 0.9793, 0.8467, 0.9214], ["Ta", 0.961, 0.9225, 0.5224], ["Ta", 0.1272, 0.2633, 0.1014], ["O", 0.6145, 0.4587, 0.97], ["O", 0.7948, 0.8737, 0.7962], ["O", 0.214, 0.224, 0.9794], ["Ta", 0.3997, 0.6067, 0.7304], ["Ti", 0.7541, 0.6198, 0.2041], ["O", 0.6179, 0.7992, 0.6408], ["O", 0.7378, 0.0024, 0.2126], ["O", 0.7916, 0.7663, 0.164], ["O", 0.3179, 0.0636, 0.8822], ["Ti", 0.1826, 0.1417, 0.8335], ["O", 0.8355, 0.2665, 0.5446], ["Ti", 0.2273, 0.1979, 0.3739], ["Ta", 0.0878, 0.4824, 0.4169], ["O", 0.8489, 0.1935, 0.2879], ["O", 0.5727, 0.1767, 0.3981], ["O", 0.1922, 0.0602, 0.6947], ["O", 0.0126, 0.154, 0.1228], ["O", 0.9155, 0.8117, 0.3903], ["O", 0.8358, 0.8164, 0.5761], ["O", 0.0097, 0.9295, 0.6825], ["Ta", 0.1192, 0.9347, 0.2597], ["O", 0.7778, 0.2211, 0.0624], ["O", 0.5223, 0.2068, 0.9687], ["Ti", 0.0109, 0.54, 0.1165], ["O", 0.6787, 0.4127, 0.4142], ["O", 0.0503, 0.0721, 0.8736], ["O", 0.1761, 0.2894, 0.7682], ["O", 0.4293, 0.7729, 0.4173], ["Ta", 0.3701, 0.444, 0.4671], ["O", 0.3481, 0.1775, 0.4701], ["O", 0.2206, 0.3718, 0.423], ["O", 0.6893, 0.6211, 0.5097], ["O", 0.2534, 0.5813, 0.42], ["Ti", 0.7536, 0.7517, 0.7143], ["O", 0.9511, 0.9622, 0.2254], ["O", 0.6005, 0.6225, 0.2651], ["O", 0.2201, 0.2774, 0.229], ["Ta", 0.1857, 0.9, 0.6944], ["O", 0.2899, 0.5371, 0.8243], ["O", 0.6858, 0.8105, 0.3726], ["Ta", 0.8531, 0.0976, 0.1435], ["O", 0.2027, 0.8054, 0.3248], ["O", 0.8817, 0.0538, 0.4886], ["Ti", 0.6774, 0.5011, 0.8273], ["O", 0.0772, 0.6551, 0.0359], ["O", 0.5384, 0.9885, 0.8181], ["O", 0.9766, 0.3722, 0.3902], ["O", 0.3202, 0.4537, 0.6265], ["O", 0.7284, 0.4346, 0.6683], ["O", 0.0778, 0.9615, 0.4214], ["Ta", 0.1806, 0.4412, 0.7266], ["O", 0.8285, 0.6027, 0.3353], ["O", 0.5002, 0.352, 0.5296], ["O", 0.0593, 0.4026, 0.0586], ["O", 0.6133, 0.3218, 0.1737], ["O", 0.5189, 0.0063, 0.578], ["Ti", 0.4539, 0.12, 0.8495], ["Ti", 0.802, 0.8723, 0.2754], ["Ti", 0.6228, 0.475, 0.5565], ["O", 0.6425, 0.202, 0.6323], ["O", 0.0915, 0.4526, 0.5917], ["Ta", 0.5774, 0.3206, 0.3304], ["O", 0.8462, 0.0203, 0.9947], ["O", 0.6832, 0.6563, 0.8184], ["Ta", 0.6453, 0.3011, 0.0069], ["O", 0.4287, 0.3824, 0.3204], ["Ta", 0.4999, 0.1638, 0.5594], ["O", 0.192, 0.8241, 0.836], ["Ta", 0.4984, 0.8872, 0.6997], ["O", 0.705, 0.301, 0.8476], ["O", 0.9228, 0.3358, 0.7354], ["Ta", 0.9082, 0.9829, 0.8526], ["O", 0.4853, 0.5627, 0.4758], ["O", 0.3434, 0.8946, 0.6485], ["O", 0.1545, 0.8097, 0.5567], ["O", 0.1454, 0.8841, 0.1025], ["O", 0.5374, 0.5189, 0.7103], ["O", 0.0863, 0.1818, 0.4396], ["Ti", 0.5769, 0.6977, 0.3983], ["O", 0.3233, 0.677, 0.611], ["O", 0.8639, 0.6249, 0.654], ["O", 0.0062, 0.6155, 0.4757], ["Ti", 0.1095, 0.7968, 0.9766], ["Ti", 0.9202, 0.4928, 0.7422], ["Ta", 0.8557, 0.6745, 0.4829], ["O", 0.8378, 0.1066, 0.7585], ["O", 0.4292, 0.1874, 0.712], ["O", 0.8311, 0.5043, 0.865], ["O", 0.0618, 0.523, 0.8041], ["O", 0.0749, 0.537, 0.26]]}, "structure_after_r2scan": {"lattice_angstrom": [[12.009, -0.305, -0.335], [-0.305, 11.748, 0.307], [-0.335, 0.307, 11.296]], "sites_fractional": [["O", 0.193, 0.074, 0.2886], ["Ta", 0.926, 0.2216, 0.4381], ["Ta", 0.297, 0.7465, 0.4526], ["Ta", 0.7689, 0.2415, 0.6914], ["O", 0.8345, 0.5309, 0.1142], ["O", 0.4904, 0.7329, 0.8158], ["O", 0.9615, 0.8595, 0.9332], ["Ta", 0.9454, 0.9195, 0.5269], ["Ta", 0.115, 0.2727, 0.0894], ["O", 0.6386, 0.4501, 0.9494], ["O", 0.79, 0.8945, 0.7915], ["O", 0.1978, 0.2487, 0.9651], ["Ta", 0.429, 0.6097, 0.7304], ["Ti", 0.749, 0.6173, 0.1997], ["O", 0.6132, 0.8237, 0.6348], ["O", 0.7429, 0.0066, 0.202], ["O", 0.7907, 0.764, 0.1591], ["O", 0.3153, 0.079, 0.9036], ["Ti", 0.1932, 0.1471, 0.8271], ["O", 0.8077, 0.258, 0.5243], ["Ti", 0.208, 0.2113, 0.3828], ["Ta", 0.0926, 0.4989, 0.4247], ["O", 0.8812, 0.199, 0.2843], ["O", 0.5398, 0.1832, 0.3949], ["O", 0.1978, 0.054, 0.6971], ["O", 0.0179, 0.1485, 0.1113], ["O", 0.8879, 0.8132, 0.3992], ["O", 0.8542, 0.7794, 0.6014], ["O", 0.0124, 0.9217, 0.684], ["Ta", 0.1095, 0.9425, 0.2719], ["O", 0.7797, 0.229, 0.0761], ["O", 0.5297, 0.1972, 0.9636], ["Ti", 0.9869, 0.5305, 0.1135], ["O", 0.6548, 0.4146, 0.4055], ["O", 0.0539, 0.0818, 0.8613], ["O", 0.2141, 0.2874, 0.7388], ["O", 0.4346, 0.7671, 0.3803], ["Ta", 0.3716, 0.4427, 0.466], ["O", 0.3325, 0.1871, 0.4743], ["O", 0.2174, 0.3825, 0.4323], ["O", 0.6881, 0.6249, 0.505], ["O", 0.2521, 0.5951, 0.4249], ["Ti", 0.7415, 0.7787, 0.71], ["O", 0.9464, 0.9655, 0.2331], ["O", 0.6022, 0.6208, 0.2509], ["O", 0.1981, 0.2892, 0.2305], ["Ta", 0.183, 0.8946, 0.7067], ["O", 0.3199, 0.54, 0.829], ["O", 0.6713, 0.8194, 0.3522], ["Ta", 0.8606, 0.1024, 0.1425], ["O", 0.2101, 0.8269, 0.3358], ["O", 0.8822, 0.0552, 0.4918], ["Ti", 0.7083, 0.4967, 0.8115], ["O", 0.0482, 0.6543, 0.0377], ["O", 0.539, 0.982, 0.8258], ["O", 0.9827, 0.3804, 0.4271], ["O", 0.3329, 0.4896, 0.623], ["O", 0.7116, 0.4145, 0.6599], ["O", 0.0696, 0.94, 0.4416], ["Ta", 0.2092, 0.4435, 0.7368], ["O", 0.8219, 0.59, 0.3384], ["O", 0.4848, 0.3527, 0.5401], ["O", 0.0266, 0.3976, 0.0561], ["O", 0.601, 0.3195, 0.1625], ["O", 0.4691, 0.9953, 0.577], ["Ti", 0.4532, 0.1059, 0.8551], ["Ti", 0.7934, 0.8711, 0.2673], ["Ti", 0.6169, 0.4795, 0.5458], ["O", 0.6275, 0.1803, 0.6283], ["O", 0.108, 0.4809, 0.6072], ["Ta", 0.5545, 0.3245, 0.3155], ["O", 0.8501, 0.0442, 0.9848], ["O", 0.7218, 0.6506, 0.8028], ["Ta", 0.6532, 0.2941, 0.9986], ["O", 0.4167, 0.3922, 0.3106], ["Ta", 0.4798, 0.1532, 0.5584], ["O", 0.1612, 0.8151, 0.8536], ["Ta", 0.4889, 0.8771, 0.7149], ["O", 0.7149, 0.2772, 0.8456], ["O", 0.9211, 0.3213, 0.7152], ["Ta", 0.9122, 0.9988, 0.8506], ["O", 0.4852, 0.5624, 0.461], ["O", 0.339, 0.8936, 0.7444], ["O", 0.2024, 0.8057, 0.5751], ["O", 0.1281, 0.8885, 0.1177], ["O", 0.5537, 0.5275, 0.7051], ["O", 0.0811, 0.1835, 0.4595], ["Ti", 0.5749, 0.6983, 0.3796], ["O", 0.3946, 0.7221, 0.6073], ["O", 0.8888, 0.5552, 0.6182], ["O", 0.0184, 0.6346, 0.455], ["Ti", 0.0848, 0.8012, 0.9912], ["Ti", 0.957, 0.4641, 0.7417], ["Ta", 0.8649, 0.6534, 0.4869], ["O", 0.8391, 0.1073, 0.7375], ["O", 0.4281, 0.1797, 0.7153], ["O", 0.8558, 0.4844, 0.8511], ["O", 0.0926, 0.4741, 0.8314], ["O", 0.0632, 0.5262, 0.2581]]}, "run_times": ["r²SCAN and HSE06 on the channel's crystal in our DFT code (8 atoms): 26 s on 16 vCPUs (Intel Xeon).", "melt, quench and vibrations of the glass with PET-MAD, 6 runs (99 atoms): 1,526 to 2,087 s each on 4 vCPUs (AMD EPYC).", "r²SCAN relaxation of the glass in our DFT code, 6 runs (99 atoms): 142 to 1,364 s each on 16 vCPUs (AMD EPYC, Intel Xeon).", "levels of the glass in our DFT code, once with HSE06 and twice with dielectric-dependent PBE0, 6 runs (99 atoms): 264 to 452 s each on 16 vCPUs (AMD EPYC, Intel Xeon).", "melt and quench of the insulator on the channel with PET-MAD, 10 runs (213 atoms): 914 to 1,287 s each on 16 vCPUs (AMD EPYC, Intel Xeon).", "r²SCAN relaxation of the stack in our DFT code, 10 runs (213 atoms): 122 to 420 s each on 16 vCPUs (AMD EPYC, Intel Xeon)."]}